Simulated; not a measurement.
{"formula": "MnNiAs", "space_group": "F-43m", "property": "Bader charges", "method": {"name": "r²SCAN, with Bader's analysis of the density", "program": "our DFT code", "known_error": "In our tests on over 100 crystals, our DFT code's and VASP's mean charges of an element differed by 0.01 e in the median, and by about 0.3 e at most, in perchlorates, where our DFT code's match a calculation with all the electrons."}, "notes": ["A Bader charge is not an oxidation state: in a salt it's usually smaller, and in an alloy it also counts how the atoms share the space.", "Our own script averages the atoms' charges, and gives any maximum of the density on a bond between two like atoms of a non-metal or metalloid to those atoms.", "Electrons between the atoms, as in an electride, count as an atom's unless the density has a maximum there.", "The remaining notes are on the crystal's structure and ground state.", "r²SCAN can give a metal moments that are too large, or that the real one lacks, and can choose the wrong order.", "r²SCAN's large moments on Mn made several metals' volumes over 5% too large in our tests."], "structure": {"cell": {"a": 5.607}, "sites": [["Mn", "4a", 0, 0, 0], ["Ni", "4c", 0.25, 0.25, 0.25], ["As", "4b", 0.5, 0.5, 0.5]], "relaxed_in": "r²SCAN", "starting_structure": "a calculated one from the Open Quantum Materials Database"}, "values": {"mean_charges_e": {"Mn": 0.88, "Ni": -0.34, "As": -0.54}, "mean_basin_volumes_Å3": {"Mn": 11.6, "Ni": 12.7, "As": 19.8}}, "ground_state": {"method": "r²SCAN", "program": "our DFT code", "energy_above_hull_meV_per_atom": 0, "magnetic_order": "ferromagnetic"}, "run_times": {"this_property": ["Our DFT code, r²SCAN single point with Bader charges (3 atoms, 17×17×17 k-mesh, spin-polarised): 79 s on 4 vCPUs (Intel Xeon)."]}}